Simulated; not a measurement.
{"formula": "CsHSO4", "space_group": "P2_1/c", "property": "Bader charges", "method": {"name": "r²SCAN, with Bader's analysis of the density", "program": "our DFT code", "known_error": "In our tests on over 100 crystals, our DFT code's and VASP's mean charges of an element differed by 0.01 e in the median, and by about 0.3 e at most, in perchlorates, where our DFT code's match a calculation with all the electrons."}, "notes": ["Sites are numbered by element in the order of the structure's list, and are given only where an element's atoms differ by 0.05 e or more.", "A Bader charge is not an oxidation state: in a salt it's usually smaller, and in an alloy it also counts how the atoms share the space.", "Our own script averages the atoms' charges, and gives any maximum of the density on a bond between two like atoms of a non-metal or metalloid to those atoms.", "The remaining notes are on the crystal's structure and ground state.", "The gap in r²SCAN is typically 20 to 30% too narrow, by our tests."], "structure": {"cell": {"a": 8.195, "b": 5.792, "c": 11.084, "beta": 119.07}, "sites": [["Cs", "4e", 0.2143, 0.2417, 0.3464], ["H", "4e", 0.5335, 0.0096, 0.7832], ["S", "4e", 0.2555, 0.7336, 0.1019], ["O", "4e", 0.1083, 0.7376, 0.96], ["O", "4e", 0.1965, 0.7463, 0.206], ["O", "4e", 0.3717, 0.5388, 0.6167], ["O", "4e", 0.3869, 0.5397, 0.1292]], "relaxed_in": "r²SCAN", "starting_structure": "a measured one from the Crystallography Open Database"}, "values": {"mean_charges_e": {"Cs": 0.93, "H": 0.66, "S": 4.03, "O": -1.4}, "charges_of_unlike_sites_e": {"O1": -1.43, "O2": -1.43, "O3": -1.34, "O4": -1.42}, "mean_basin_volumes_Å3": {"Cs": 36.0, "H": 1.3, "S": 3.8, "O": 18.0}}, "ground_state": {"method": "r²SCAN", "program": "our DFT code", "energy_above_hull_meV_per_atom": 0, "magnetic_order": "none"}, "run_times": {"this_property": ["Our DFT code, r²SCAN single point with Bader charges (28 atoms, 96 k-points): 22 s on 16 vCPUs (AMD EPYC)."]}}